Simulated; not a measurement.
{"formula": "Ca7SnN6", "space_group": "Ibam", "property": "lattice thermal conductivity", "of": {"temperature_K": 600}, "method": {"name": "the phonons' Boltzmann equation with three-phonon, four-phonon and isotope scattering, and wave-like tunnelling between branches, on forces from r²SCAN", "program": "The DFT code, phono3py 4.13 and FourPhonon 1.3, with our own scripts for the force constants", "known_error": "In our test of r²SCAN near 300 K on 7 crystals with such strongly damped phonons, it was typically a factor of 1.4 from the measured value, and mostly too low."}, "notes": ["The crystal is taken as perfectly ordered, and any mixing of its elements on one kind of site, as in a solid solution, would usually lower the conductivity, and greatly if their masses differ widely.", "The conductivity is a mean over directions, for the perfect lattice as it is at 0 K, whether or not that survives to this temperature.", "The force constants were fitted to the forces in 50 randomly displaced supercells, with Born charges found by perturbation theory with r²SCAN.", "The strongest bonds set the cubic forces' share, which says little of a loosely held atom.", "The carriers' medians are weighted by the heat that each mode carries, and that of the free path needn't be the product of the other two. These medians follow whichever modes still carry the heat, so more scattering can raise them.", "Branches are counted from the lowest at each wavevector.", "The phonons' mesh has 210 wavevectors, and a listed mode's share of the heat is that of all its equivalent wavevectors together. The modes nearest Γ also stand for the longer waves that the mesh misses, so their shares, and those of the lowest frequencies, depend on the mesh. The four-phonon rates are sampled at random, so the lifetime and share of a mode that is scattered mostly that way can be far off.", "Tunnelling between branches is in the conductivity, and is left out of the shares of the heat and of the medians.", "An element's sites are numbered in the order in which the structure lists them.", "Wavevectors q are in the reciprocal axes of the conventional cell.", "The values leave out spin–orbit coupling.", "The remaining notes are on the crystal's structure and ground state.", "The gap in r²SCAN is typically 20 to 30% too narrow, by our tests."], "caution": "Some of these results are doubtful; see the notes after them.", "structure": {"cell": {"a": 6.338, "b": 11.767, "c": 12.668}, "sites": [["Ca", "4a", 0, 0, 0.25], ["Ca", "8j", 0.215, 0.0479, 0], ["Ca", "16k", 0.1215, 0.2773, 0.1268], ["Sn", "4b", 0.5, 0, 0.25], ["N", "8j", 0.1215, 0.848, 0], ["N", "16k", 0.2023, 0.3858, 0.3232]], "relaxed_in": "r²SCAN", "starting_structure": "a calculated one from the Materials Project"}, "values": {"conductivity_W_per_m_K": 1.7, "conductivity_by_axis_W_per_m_K": {"a": 1.7, "b": 1.9, "c": 1.6}, "isotopically_pure_conductivity_W_per_m_K": 1.7, "conductivity_in_100_nm_grains_W_per_m_K": 1.6, "conductivity_by_axis_within_one_100_nm_grain_W_per_m_K": {"a": 1.6, "b": 1.8, "c": 1.5}, "frequency_below_which_heat_is_carried_in_100_nm_grains_cm-1": {"50%": 67, "90%": 260}, "percent_of_heat_by_the_lowest_three_branches_in_100_nm_grains": 59, "lattice_thermal_diffusivity_mm2_per_s": 0.75, "isochoric_heat_capacity_MJ_per_m3_K": 2.34, "heat_carriers": {"median_free_path_nm": 8.6, "median_speed_km_per_s": 3.4, "median_lifetime_ps": 2.2, "percent_of_heat_capacity_that_carries_half_the_heat": 0.51}, "frequency_below_which_heat_is_carried_cm-1": {"50%": 63, "90%": 241}, "percent_of_heat_by_frequency_cm-1": {"0 to 50": 34, "50 to 100": 34, "100 to 150": 9, "150 to 200": 9, "200 to 250": 4, "250 to 300": 3, "300 to 350": 2, "over 350": 4}, "percent_of_heat_by_branch": {"1": 15, "2": 29, "3": 19, "4": 2, "5": 1, "6": 1, "7 to 84": 32}, "modes_that_carry_the_most_heat": [{"branch": 2, "at": "q = (1/7, 1/5, 0)", "equivalent_wavevectors": 4, "frequency_cm-1": 41, "speed_km_per_s": 4.3, "lifetime_ps": 10.0, "percent_of_heat": 5.0}, {"branch": 3, "at": "q = (0, 1/5, 0)", "equivalent_wavevectors": 2, "frequency_cm-1": 41, "speed_km_per_s": 7.2, "lifetime_ps": 8.5, "percent_of_heat": 4.9}, {"branch": 3, "at": "q = (1/7, 0, 0)", "equivalent_wavevectors": 2, "frequency_cm-1": 54, "speed_km_per_s": 6.9, "lifetime_ps": 5.4, "percent_of_heat": 4.3}, {"branch": 2, "at": "q = (1/7, 1/5, 1/3)", "equivalent_wavevectors": 8, "frequency_cm-1": 53, "speed_km_per_s": 3.9, "lifetime_ps": 4.7, "percent_of_heat": 3.8}, {"branch": 2, "at": "q = (0, 0, 1/3)", "equivalent_wavevectors": 2, "frequency_cm-1": 35, "speed_km_per_s": 3.9, "lifetime_ps": 9.4, "percent_of_heat": 2.9}, {"branch": 2, "at": "q = (0, 1/5, 0)", "equivalent_wavevectors": 2, "frequency_cm-1": 22, "speed_km_per_s": 3.8, "lifetime_ps": 17, "percent_of_heat": 2.6}, {"branch": 3, "at": "q = (1/7, 1/5, 0)", "equivalent_wavevectors": 4, "frequency_cm-1": 63, "speed_km_per_s": 6.4, "lifetime_ps": 2.3, "percent_of_heat": 2.6}, {"branch": 3, "at": "q = (0, 1/5, 1/3)", "equivalent_wavevectors": 4, "frequency_cm-1": 67, "speed_km_per_s": 6.4, "lifetime_ps": 2.0, "percent_of_heat": 2.5}], "heat_capacity_weighted_anharmonic_linewidth_percent_of_frequency": 7.5, "cubic_forces_at_classical_thermal_displacements_percent_of_harmonic": 24, "four_phonon_percent_of_heat_carrying_phonons_scattering": 23, "tunnelling_percent_of_conductivity": 46}, "ground_state": {"method": "r²SCAN", "program": "dft", "energy_above_hull_meV_per_atom": 32, "magnetic_order": "none"}, "notes_on_the_results": {"notes": ["The conductivity would be 20% higher without four-phonon scattering, and unchanged in the relaxation-time approximation.", "Our own correction for the longest sound waves, which phono3py's mesh samples poorly, gives 8% of the conductivity.", "The grains' walls are taken to scatter every phonon. The conductivity in grains includes 0.80 W/(m K) of tunnelling, which was calculated again with the walls' scattering added to the modes' widths. The values by axis within one grain include tunnelling.", "Tunnelling isn't calculated again for the mean values without four-phonon scattering and with one isotope of each element, but is held at 0.80 W/(m K).", "By the fitted force constants, the lowest optical mode at Γ is 70 cm⁻¹, with 89% of its kinetic energy on Ca (78% on Ca3 and 11% on Ca2); and the lowest mode of the waves that double the cell, at the zone-boundary point q = (0, 0, 1), is 43 cm⁻¹, moving the atoms mostly along a, with 62% of its kinetic energy on Ca (51% on Ca3), 21% on Sn and 17% on N (17% on N2). A mode can be low because its atoms are heavy, so these shares needn't show which atom is held most loosely.", "At 600 K its phonons are strongly damped. Heat then also shifts their frequencies, which is left out, and can change the value by a third or more.", "A separate calculation of its harmonic spectrum, by frozen waves, found no imaginary mode at its own wavevectors."]}, "run_times": {"this_property": ["Drawing of randomly displaced supercells: 2 s on 4 vCPUs (AMD EPYC).", "r²SCAN single point, 54 runs: from 11 s (84 atoms, 4 k-points) to 1.7 min (140 atoms, 9 k-points) on 16 vCPUs, summing to 33 min.", "r²SCAN DFPT permittivity and Born charges with their ground state (28 atoms, 45 k-points, further k-points of its own for the field's response): 40 s on 16 vCPUs (AMD EPYC).", "phono3py and FourPhonon, phonon Boltzmann transport with three-phonon scattering and randomly sampled four-phonon processes, after a fit of force constants to given forces (28 atoms, 210 three-phonon q-points): 4.8 min on 16 vCPUs (AMD EPYC).", "Together these used 10 vCPU-hours."]}}